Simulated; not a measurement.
{"formula": "InSnF3", "space_group": "Cm", "property": "lattice thermal conductivity", "of": {"temperature_K": 300}, "method": {"name": "harmonic phonons by finite displacements in r²SCAN+rVV10", "program": "Our DFT code for the forces and phonopy 4.13 for the interpolation, with our own scripts for the force constants and sums", "known_error": "In our tests of r²SCAN, 11 of 136 crystals with a measured structure had an imaginary mode, and in 7 crystals whose lowest mode was at 20i to 73i cm⁻¹, VASP's lay within 9 cm⁻¹ of it."}, "notes": ["Wavevectors q are in the reciprocal axes of the conventional cell.", "The values leave out spin–orbit coupling.", "The remaining notes are on the crystal's structure and ground state.", "The gap of a halide in r²SCAN+rVV10 is typically 25 to 35% too narrow, by our tests."], "values": {"conductivity_W_per_m_K": null}, "structure": {"cell": {"a": 8.89, "b": 4.154, "c": 6.189, "beta": 122.66}, "sites": [["In", "2a", 0, 0, 0], ["Sn", "2a", 0.4859, 0, 0.4767], ["F", "2a", 0.0701, 0, 0.64], ["F", "2a", 0.5484, 0, 0.8588], ["F", "2a", 0.7519, 0, 0.5947]], "relaxed_in": "r²SCAN+rVV10", "starting_structure": "a calculated one, made by putting other elements into a structure from the Materials Project or the Crystallography Open Database and relaxing it with the learned potential PET-OMat"}, "ground_state": {"method": "r²SCAN+rVV10", "program": "our DFT code", "energy_above_hull_meV_per_atom": 97, "magnetic_order": "none"}, "notes_on_the_results": {"notes": ["No conductivity was calculated, since the Boltzmann equation needs every phonon to be real.", "There are imaginary modes at 1 of the 6 wavevectors that were calculated. The lowest calculated mode is 29i cm⁻¹ at q = (1/2, 1/2, 1/2). It has 59% of its kinetic energy on In and 39% on F. F moves furthest. So the crystal would distort at 0 K, unless zero-point motion prevents it. Heat can make such a structure stable, which harmonic phonons can't show. The interpolation between the waves goes down to 46i cm⁻¹, which may be its own error.", "The remaining notes are on the crystal's structure and ground state.", "The crystal's relaxation began in space group P1 with 5 atoms in the primitive cell, and ended within 0.03 Å of the higher symmetry of space group Cm."]}, "run_times": {"this_property": ["Our DFT code, r²SCAN+rVV10 single point, 21 runs (5 atoms, 256 k-points): 6 to 14 s each on 4 vCPUs (AMD EPYC), summing to 3.0 min.", "Our DFT code, r²SCAN+rVV10 single point, 60 runs (10 atoms, 128 k-points): 7 to 11 s each on 16 vCPUs (AMD EPYC), summing to 8.8 min.", "Our DFT code, r²SCAN DFPT permittivity and Born charges with their ground state (5 atoms, 168 k-points, further k-points of its own for the field's response): 34 s on 4 vCPUs (Intel Xeon Platinum 8488C).", "phonopy, phonon spectrum and thermal properties from given force constants (5 atoms): 3 s on 4 vCPUs (AMD EPYC).", "phonopy, phonon density of states from given force constants (5 atoms): 2 s on 4 vCPUs (AMD EPYC).", "Together these used 2.6 vCPU-hours."]}}